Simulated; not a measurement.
{"formula": "Ba7Zr(BO3)6", "space_group": "R-3", "property": "point defect", "of": {"defect": "Nb on Zr's site"}, "method": {"name": "HSE06 supercell at one k-point, with the atoms held where r²SCAN left them after a search in PBEsol, and corrected for its size", "program": "VASP 6.6.1, with our DFT code for the band gap and the permittivities, and pydefect 0.10.1 for the correction"}, "notes": ["Charges from +1 to −3 were calculated, in a supercell of 64 atoms whose images lie 10.0 Å apart. There, at one mean-value k-point, away from Γ, VASP relaxed 19 defect structures with PBEsol, and then, with r²SCAN, the best at each charge that the defect held. A relaxation stops, often at its first step in the second functional, once it is predicted to gain under 4 meV more in the first or 8 meV in the second, and that gain is counted. One that runs out of steps may have up to 50 meV left. The size correction (after Kumagai and Oba) uses a static permittivity of 12.1 to 12.5 by axis.", "VASP then ran HSE06 on five of the defect's structures and on the perfect cell, with the atoms held. Those are the states that were stable in r²SCAN or might become so, with any other spin that lay lowest in PBEsol but that neither of the two could hold, and the hybrid hasn't tested any other charge. The valence-band top is the perfect cell's highest level, moved by r²SCAN's step from its k-point to the true top, and the gap of 5.7 eV is HSE06's by our DFT code.", "Where Nb has a partly filled d or f shell, its levels are less sure, since its structures and spins come from semilocal functionals, and a hybrid too can misplace such a shell.", "Each charge's spin was chosen at a k-point that splits degenerate levels, and in PBEsol unless another came close there, so a higher one may be the true one. Only the nearest neighbours are listed, so longer bonds may be left out.", "The remaining notes are on the crystal's structure and ground state.", "The gap in r²SCAN is typically 20 to 30% too narrow, by our tests."], "caution": "Some of these results are doubtful; see the notes after them.", "values": {"host_band_gap_eV": 5.74, "stable_charges": null, "transition_levels": [{"charges": "+1/0", "above_valence_band_eV": 3.05, "below_conduction_band_eV": 2.7}, {"charges": "0/-1", "above_valence_band_eV": 3.99, "below_conduction_band_eV": 1.75}, {"charges": "-1/-3", "above_valence_band_eV": null, "below_conduction_band_eV": null}]}, "structure": {"cell": {"a": 13.146, "c": 9.697}, "sites": [["Ba", "3a", 0, 0, 0], ["Ba", "18f", 0.0396, 0.4667, 0.309], ["Zr", "3b", 0, 0, 0.5], ["B", "18f", 0.0583, 0.1952, 0.248], ["O", "18f", -0.0032, 0.7459, 0.7961], ["O", "18f", 0.0382, 0.1495, 0.3839], ["O", "18f", 0.0443, 0.8656, 0.1677]], "relaxed_in": "r²SCAN", "starting_structure": "a guess, made by putting other elements into another crystal's structure, and relaxing or resizing it with learned potentials"}, "ground_state": {"method": "r²SCAN", "program": "our DFT code", "energy_above_hull_meV_per_atom": 0, "magnetic_order": "none"}, "notes_on_the_results": {"notes": ["The study in r²SCAN has these doubts. At a charge of −3, but for the move of the conduction-band bottom to HSE06's, electrons are bound hardly more deeply than in the perfect crystal, if at all, and may lie on the host. So that charge isn't counted. Whether a charge more negative than −1 is stable isn't known, since that turns on an energy that this method can't give. The hybrid ran only on its structures, so a level beside a charge of −3 isn't settled here either.", "As the Fermi level rises through the gap, the defect's charge seems to go from +1 to 0, then −1, then −3. (+1/0) lies 3.05 eV above the valence-band top and 2.70 eV below the conduction-band bottom. (0/−1) lies 3.99 eV above the valence-band top and 1.75 eV below the conduction-band bottom. (−1/−3) isn't settled, and came out 5.02 eV above the valence-band top and 0.72 eV below the conduction-band bottom. It takes more than one electron at once (negative U), and there the charge −2 lies 0.48 eV higher.", "Counting from the valence-band top, the study from r²SCAN's energies, in the same gap, has (+1/0) at 3.24 eV; (0/−1) at 4.06 eV; (−1/−3) at 4.98 eV. Not all of that study's levels are settled.", "At a charge of +1, it has 6 O at 2.01 Å, where Zr had 6 O at 2.10 Å. At a charge of 0, with one unpaired electron and 94% of the atoms' spin on one Nb, it has 6 O at 2.09 Å, where Zr had 6 O at 2.10 Å. At a charge of −1, with two unpaired electrons and 96% of the atoms' spin on one Nb, it has 6 O at 2.14 to 2.24 Å, where Zr had 6 O at 2.10 Å. At a charge of −3, with four unpaired electrons and 73% of the atoms' spin on one Nb, it has 6 O at 2.29 Å, where Zr had 6 O at 2.10 Å.", "In r²SCAN another spin lay about as low at a charge of −3. The hybrid may not have been run with that spin, so such a charge may be more stable than it seems here.", "HSE06 often makes so wide a gap too narrow, by a few tenths of an eV or, in the widest, by over 2 eV, so levels may lie further from one edge or both than is given, and one just inside the true gap may be missed."], "on_the_method": {"known_error": "Twenty donors' levels were 0.13 eV from measured ones on average, but the eight deeper than 0.1 eV were 0.3 off and the worst 1.2."}}, "run_times": {"this_property": ["Our DFT code, r²SCAN single point (32 atoms, 3×3×3 k-mesh): 19 s on 4 vCPUs (Intel Xeon).", "Our DFT code, HSE06 single point with band energies (32 atoms, 3×3×3 k-mesh, bands at 1 k-point): 2.6 min on 16 vCPUs (AMD EPYC).", "Our DFT code, r²SCAN single point with band energies (32 atoms, 54 k-points, bands at 4 k-points): 10 s on 16 vCPUs (AMD EPYC).", "Our DFT code, r²SCAN DFPT Γ-point phonons, permittivity and Born charges with their ground state (32 atoms, 3×3×3 k-mesh, further k-points of its own for the field's response): 58 s on 16 vCPUs (AMD EPYC).", "pydefect, finite-size charge corrections, 25 runs: 2 to 3 s each on 4 vCPUs (AMD EPYC), summing to 62 s.", "Its runs, timed or not, include those on the perfect crystal, and the semilocal search for the defect's structures."]}}